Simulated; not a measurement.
{"formula": "PtSnO4", "space_group": "I4_1md", "property": "Seebeck coefficient against doping and temperature", "of": {"carriers": "holes"}, "method": {"name": "Boltzmann equation at a constant relaxation time, on r²SCAN's bands with spin–orbit coupling", "program": "The DFT code and BoltzTraP2 26.3.1", "known_error": "In our only tests with gaps over 1 eV in r²SCAN, on three oxides and TiCoSb, whose gaps reach 2.2 eV, it fell short of all 14 measured coefficients, typically by a third."}, "notes": ["BoltzTraP2 interpolated the bands from 149 k-points that symmetry leaves distinct, and misses further points near the edges by about 1 meV.", "Each mass is that of one parabolic band with as many holes and the same conductivity or Seebeck coefficient. Those are of the holes alone, and count the undoped crystal's own among them.", "The values without an axis are for grains of all orientations side by side.", "While one sign of carrier conducts, the coefficient depends on how the relaxation time changes with energy, and not on its length. The second set of values has scattering in proportion to the density of states, which in doped crystals missed measurements by more, nearly always falling short, and sometimes had the wrong sign.", "Doping only moves the Fermi level in the static crystal's bands, which is crude at 10²¹ per cm³. Phonon drag and polarons are left out, and whether the crystal can be so doped or so heated isn't calculated.", "The remaining notes are on the crystal's structure and ground state.", "In our tests on compounds of Rh, Ir, Pd, Pt or Au with oxygen or a halogen, the gap in r²SCAN was typically 30 to 50% narrower than HSE06's, which may itself be too wide."], "caution": "Some of these results are doubtful; see the notes after them.", "values": {"net_doping_per_cm3": [1e+18, 1e+19, 1e+20, 1e+21], "seebeck_coefficient_microvolt_per_K": {"300 K": [734, 536, 340, 153], "600 K": [799, 601, 403, 205], "900 K": [491, 628, 434, 235]}, "seebeck_coefficient_with_scattering_by_density_of_states_microvolt_per_K": {"300 K": [660, 462, 269, 108], "600 K": [768, 570, 373, 187], "900 K": [-393, 576, 423, 230]}, "seebeck_coefficient_by_axis_microvolt_per_K": {"a": {"300 K": [734, 536, 340, 153], "600 K": [802, 603, 405, 208], "900 K": [410, 630, 438, 239]}, "c": {"300 K": [734, 536, 339, 152], "600 K": [795, 597, 399, 201], "900 K": [639, 624, 427, 228]}}, "conductivity_over_relaxation_time_1e18_per_ohm_m_s": {"300 K": [0.0069, 0.069, 0.68, 6.0], "600 K": [0.0049, 0.049, 0.49, 4.5], "900 K": [0.005, 0.039, 0.39, 3.7]}, "conductivity_over_relaxation_time_by_axis_1e18_per_ohm_m_s": {"a": {"300 K": [0.0061, 0.061, 0.6, 5.4], "600 K": [0.0044, 0.044, 0.44, 4.1], "900 K": [0.0048, 0.036, 0.35, 3.4]}, "c": {"300 K": [0.0084, 0.084, 0.83, 7.4], "600 K": [0.0059, 0.059, 0.58, 5.4], "900 K": [0.0053, 0.046, 0.45, 4.3]}}, "undoped_seebeck_coefficient_microvolt_per_K": {"900 K": -577}, "undoped_seebeck_coefficient_with_scattering_by_density_of_states_microvolt_per_K": {"900 K": -706}, "undoped_seebeck_coefficient_by_axis_microvolt_per_K": {"a": {"900 K": -635}, "c": {"900 K": -376}}, "undoped_conductivity_over_relaxation_time_1e18_per_ohm_m_s": {"900 K": 0.0055}, "undoped_conductivity_over_relaxation_time_by_axis_1e18_per_ohm_m_s": {"a": {"900 K": 0.0064}, "c": {"900 K": 0.0037}}, "undoped_carriers_of_each_sign_per_cm3": {"900 K": 2e+17}, "fermi_level_below_the_valence_band_top_eV": {"300 K": [-0.16, -0.1, -0.04, 0.04], "600 K": [-0.37, -0.26, -0.14, -0.01], "900 K": [-0.61, -0.43, -0.25, -0.06]}, "conductivity_mass_in_electron_masses": {"300 K": [4.1, 4.1, 4.2, 4.7], "600 K": [5.8, 5.8, 5.8, 6.3], "900 K": [7.2, 7.3, 7.3, 7.7]}, "seebeck_mass_in_electron_masses": {"300 K": [6.5, 6.5, 6.5, 6.3], "600 K": [5.3, 5.3, 5.3, 5.0], "900 K": [4.5, 4.5, 4.5, 4.3]}, "highest_power_factor_over_relaxation_time_1e10_W_per_m_K2_s": {"300 K": 14, "600 K": 19, "900 K": 20}, "doping_at_that_power_factor_per_cm3": {"300 K": 8e+20, "600 K": 1e+21, "900 K": 1e+21}, "seebeck_coefficient_at_that_power_factor_microvolt_per_K": {"300 K": 174, "600 K": 205, "900 K": 235}, "gap_of_these_bands_eV": 1.28}, "structure": {"cell": {"a": 6.564, "c": 6.4}, "sites": [["Pt", "4a", 0, 0, 0], ["Sn", "4a", 0, 0, 0.4945], ["O", "8b", 0, 0.3073, 0.0001], ["O", "8b", 0, 0.309, 0.4929]], "relaxed_in": "r²SCAN", "starting_structure": "a calculated one, made by putting other elements into a structure from the Materials Project or the Crystallography Open Database and relaxing it with the learned potential PET-OMat"}, "ground_state": {"method": "r²SCAN", "program": "dft", "energy_above_hull_meV_per_atom": 18, "magnetic_order": "none"}, "notes_on_the_results": {"notes": ["The undoped crystal's own electrons and holes change the coefficient by 10 μV/K or more up to 10¹⁸ per cm³ at 900 K, and the second set's often at heavier doping and lower temperature too. Those values hang on the gap, and on giving electrons and holes the same relaxation time. r²SCAN usually makes a gap too narrow. HSE06 gives these bands a gap of 2.63 eV.", "The bands have a gap of 1.28 eV, against a gap of 1.26 eV without spin–orbit coupling.", "Within 0.3 eV of their top, the valence bands have maxima at a point near k = (0.57, 0, 0) (4 valleys, in one spin–orbit branch), at a point near k = (0.06, 0.01, 0.64) (2 valleys, in one spin–orbit branch, 0.03 eV lower) and at a point near k = (0, 0, 0.67) (2 valleys, in one spin–orbit branch, 0.04 eV lower). Here k is in the reciprocal axes of the conventional cell. Valleys with a barrier of under 15 meV between them count as one. Where the coupling parts the spins, a valley that is named for a point may lie beside it.", "The undoped values hang on the gap, and the coefficient above all on the assumption that electrons and holes have the same relaxation time. At 300 and 600 K the gap is too wide for the sums to give them.", "The highest power factor is sought among the dopings of 10¹⁷ to 10²¹ per cm³ that give the coefficient the carriers' own sign, and leave the Fermi level within 0.5 eV of the gap. At 600 and 900 K it is still rising at one of those limits."]}, "run_times": {"this_property": ["r²SCAN+SOC single point with band energies, 3 runs (12 atoms, 4×4×4 k-mesh): from 10 s (bands at 36 k-points) to 22 s (bands at 98 k-points) on 16 vCPUs, summing to 42 s.", "r²SCAN+SOC single point with band energies (12 atoms, 4×4×4 k-mesh, bands at 3 k-points): 14 s on 4 vCPUs (AMD EPYC).", "BoltzTraP2, band interpolation and Boltzmann transport (12 atoms, 14 bands, 149 irreducible k-points): 11 s on 4 vCPUs (Intel Xeon).", "BoltzTraP2, band interpolation and search for valleys (12 atoms, 14 bands, 149 irreducible k-points): 12 s on 4 vCPUs (Intel Xeon).", "Together these used 14 vCPU-minutes."]}}